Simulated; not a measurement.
{"formula": "Ba2LaAlTe5", "space_group": "Cmc2_1", "property": "relaxed structure and formation energy", "method": {"name": "r²SCAN+rVV10", "program": "dft", "known_error": "On compounds with a large volume per atom in our tests, it missed measured formation enthalpies by 0.06 eV per atom and volumes by 1.7% on average. Its competing phases and elements may have used any of our builds. Put on one zero, their energies agreed within 0.13 meV per atom in nine of ten, but about one magnetic run in fifty ended in another state."}, "notes": ["A learned potential took the relaxation's first steps, and DFT finished it. No distortion of lower symmetry was looked for, except any that an order of spins or orbitals brings, so the crystal may be unstable against one.", "The values with spin–orbit coupling rest on a further run, with no atom moved. All the others leave it out.", "The hull is built from a list of measured and predicted phases of these elements, in the same method. Most of those were relaxed by a learned potential and then loosely by DFT, which in a few left the potential's cell as it was.", "A label such as Ba1 counts that element's sites, in the structure's order.", "The formation energy is relative to bcc Ba, double hcp La, fcc Al and trigonal Te.", "Our list of phases has no other structure of this formula, so none was compared.", "The gap in r²SCAN+rVV10 is typically 20 to 30% too narrow, by our tests.", "With spin–orbit coupling a gap in r²SCAN+rVV10 is usually too narrow, so it needn't be nearer the real one than the gap without."], "structure": {"cell": {"a": 4.556, "b": 20.293, "c": 14.33}, "sites": [["Ba", "4a", 0, 0.1202, 0], ["Ba", "4a", 0, 0.1218, 0.3522], ["La", "4a", 0, 0.2001, 0.6579], ["Al", "4a", 0, 0.442, 0.268], ["Te", "4a", 0, 0.0348, 0.6665], ["Te", "4a", 0, 0.299, 0.0056], ["Te", "4a", 0, 0.3159, 0.3202], ["Te", "4a", 0, 0.3533, 0.6757], ["Te", "4a", 0, 0.4977, 0.9256]], "relaxed_in": "r²SCAN+rVV10", "before_relaxation": {"source": "a calculated one from the Alexandria database", "space_group": "Cmc2_1", "cell": {"a": 4.584, "b": 20.653, "c": 14.483}, "sites": [["Ba", "4a", 0, 0.1215, 0], ["Ba", "4a", 0, 0.1205, 0.3532], ["La", "4a", 0, 0.2008, 0.6577], ["Al", "4a", 0, 0.4402, 0.2659], ["Te", "4a", 0, 0.0377, 0.6639], ["Te", "4a", 0, 0.2994, 0.0064], ["Te", "4a", 0, 0.3156, 0.3187], ["Te", "4a", 0, 0.3523, 0.6762], ["Te", "4a", 0, 0.4996, 0.923]]}}, "values": {"formation_energy_eV_per_atom": -1.63, "energy_above_hull_meV_per_atom": 14, "cohesive_energy_eV_per_atom": 4.4, "band_gap_eV": 1.33, "gap_is_direct": true, "least_direct_gap_eV": 1.33, "density_g_per_cm3": 5.41, "volume_Å3_per_atom": 36.8, "magnetic_order": "none", "formation_energy_with_spin_orbit_eV_per_atom": -1.623, "band_gap_with_spin_orbit_eV": 1.13, "least_direct_gap_with_spin_orbit_eV": 1.13, "dimensions_of_bonding": 3, "is_polar": true, "nearest_neighbours_Å": {"Al–Te": 2.57, "La–Te": 3.12, "Ba–Te": 3.44}, "neighbours": {"Ba1 and Ba2": "8 Te at 3.44 to 4.15 Å [more Te from 4.84 Å]", "La": "6 Te at 3.12 to 3.36 Å [LaTe₆ octahedron, angles 83 to 93°]", "Al": "4 Te (1 at 2.57, 1 at 2.67 and 2 at 2.74 Å) [AlTe₄ tetrahedron, angles 102 to 113°]", "Te1": "2 Al at 2.74 Å (112° apart), 1 La at 3.36 Å and 2 Ba at 3.95 and 4.15 Å", "Te2": "2 La at 3.15 Å (92° apart) and 3 Ba (2 at 3.55 and 1 at 3.63 Å)", "Te3": "1 Al at 2.67 Å, 2 La at 3.27 Å and 3 Ba (2 at 3.68 and 1 at 3.96 Å)", "Te4": "1 La at 3.12 Å and 4 Ba at 3.44 Å", "Te5": "1 Al at 2.57 Å and 4 Ba (2 at 3.49 and 2 at 3.54 Å)"}, "lowest_mixture_of_other_formulas": [{"formula": "BaAl2Te4", "space_group": "P4/nbm", "share_of_atoms": 0.389, "formation_energy_eV_per_atom": -1.061, "structure_is_from": "the Materials Project"}, {"formula": "BaLa2Te4", "space_group": "I-42d", "share_of_atoms": 0.389, "formation_energy_eV_per_atom": -1.958, "structure_is_by_analogy": true}, {"formula": "BaTe", "space_group": "Fm-3m", "share_of_atoms": 0.222, "formation_energy_eV_per_atom": -2.114, "structure_is_from": "the Materials Project"}], "energy_above_that_mixture_meV_per_atom": 14}, "notes_on_the_results": {"notes": ["Through its 8 Te, Ba1 shares faces with 3 Ba, edges with 3 Ba, 3 La and 2 Al, and corners with 4 Ba, 3 La and 2 Al. Through its 8 Te, Ba2 shares faces with 3 Ba, edges with 3 Ba, 3 La and 2 Al, and corners with 4 Ba, 3 La and 1 Al. Through its 6 Te, La shares edges with 6 Ba, 2 La and 2 Al, and corners with 6 Ba. Through its 4 Te, Al shares edges with 4 Ba and 2 La, and corners with 3 Ba and 2 Al (Al–Te–Al 112°).", "No moments survive from a start with parallel spins.", "The band gap is direct, at Γ."]}, "run_times": {"relaxation_and_ground_state": ["The learned potential PET-MAD, first guess at the structure, which DFT may not use (18 atoms): 15 s on 4 vCPUs (Intel Xeon).", "r²SCAN+rVV10 single point, 2 runs (18 atoms): 26 s (10 k-points) and 94 s (20 k-points, spin-polarised) on 4 vCPUs (AMD EPYC).", "r²SCAN+rVV10 relaxation, 2 runs (18 atoms): 34 s (81 k-points, 2 steps) and 42 s (20 k-points, 9 steps) on 16 vCPUs (AMD EPYC).", "r²SCAN+rVV10 single point with band energies, 2 runs (18 atoms, 20 k-points): 13 s (bands at 9 k-points) and 23 s (bands at 26 k-points) on 16 vCPUs (AMD EPYC).", "r²SCAN+rVV10+SOC single point with band energies, 2 runs (18 atoms, 10 k-points): 38 s (bands at 8 k-points) and 38 s (with a search for the band edges over many further k-points) on 16 vCPUs (AMD EPYC).", "Together these used 59 vCPU-minutes."]}}